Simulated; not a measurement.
{"formula": "MnAl(HPO4)2(OH)·6H2O", "space_group": "P-1", "property": "band gap", "method": {"name": "HSE06, without phonons or spin–orbit coupling", "program": "dft", "known_error": "We have no test on such salts of divalent manganese, and in our tests on ten ionic halides without moments, to which it gave 4 to 6 eV, HSE06 was 1.1 to 2.6 eV narrower than the measured band gap."}, "notes": ["Excitations within a partly filled d shell can absorb light far below this gap.", "The remaining notes are on the crystal's structure and ground state.", "r²SCAN+U+rVV10 can choose the wrong magnetic order, or give one to a crystal that really has none."], "caution": "The crystal's structure or ground state is in some doubt; see the notes after the results.", "values": {"band_gap_eV": 5.43, "gap_type": "direct", "valence_top_at": "Γ", "conduction_bottom_at": "Γ", "least_direct_gap_eV": 5.43, "sizes_of_the_largest_moments_within_atomic_spheres_μB": {"Mn": 4.26}}, "structure": {"cell": {"a": 6.838, "b": 9.254, "c": 9.859, "alpha": 100.1, "beta": 107.42, "gamma": 97.49}, "sites": [["Mn", "2i", 0.1936, 0.7881, 0.4518], ["Al", "1a", 0, 0, 0], ["Al", "1d", 0.5, 0, 0], ["H", "2i", 0.01, 0.1581, 0.315], ["H", "2i", 0.0294, 0.4812, 0.3133], ["H", "2i", 0.0446, 0.4046, 0.1122], ["H", "2i", 0.1633, 0.532, 0.9091], ["H", "2i", 0.1835, 0.4944, 0.4728], ["H", "2i", 0.1755, 0.8074, 0.1843], ["H", "2i", 0.1956, 0.8116, 0.951], ["H", "2i", 0.218, 0.0886, 0.5721], ["H", "2i", 0.2193, 0.8199, 0.7285], ["H", "2i", 0.2772, 0.3484, 0.6303], ["H", "2i", 0.3475, 0.0916, 0.4628], ["H", "2i", 0.3768, 0.3927, 0.0337], ["H", "2i", 0.4157, 0.8287, 0.2402], ["H", "2i", 0.4172, 0.351, 0.5283], ["H", "2i", 0.4658, 0.4639, 0.2899], ["P", "2i", 0.2292, 0.2102, 0.8443], ["P", "2i", 0.3844, 0.2161, 0.2433], ["O", "2i", 0.0687, 0.158, 0.9131], ["O", "2i", 0.0916, 0.6099, 0.8758], ["O", "2i", 0.0933, 0.8067, 0.644], ["O", "2i", 0.1132, 0.5516, 0.4048], ["O", "2i", 0.1306, 0.2183, 0.686], ["O", "2i", 0.1655, 0.1214, 0.191], ["O", "2i", 0.2282, 0.9203, 0.9826], ["O", "2i", 0.276, 0.0268, 0.5087], ["O", "2i", 0.2911, 0.7839, 0.2583], ["O", "2i", 0.3276, 0.382, 0.9274], ["O", "2i", 0.361, 0.4154, 0.5923], ["O", "2i", 0.3576, 0.3785, 0.2147], ["O", "2i", 0.402, 0.1205, 0.8613], ["O", "2i", 0.4817, 0.8413, 0.8448], ["O", "2i", 0.4922, 0.233, 0.4069]], "relaxed_in": "r²SCAN+U+rVV10 (U = 1.7 eV on Mn)", "starting_structure": "a calculated one from the Open Quantum Materials Database"}, "ground_state": {"method": "r²SCAN+U+rVV10", "program": "dft", "energy_above_hull_meV_per_atom": 5, "band_gap_eV": 4.18, "magnetic_order": "ferromagnetic", "kind_of_order_is_decided_in_this_method": false}, "notes_on_the_results": {"notes": ["Both edges belong to the majority spin.", "The remaining notes are on the crystal's structure and ground state.", "The magnetic order is undecided, since the lowest states are too close to rank with confidence.", "The gap depends on the order: in r²SCAN+U+rVV10 and on the same k-points, another state, with opposed spins and no net moment, has a gap that is 0.10 eV wider."]}, "run_times": {"this_property": ["HSE06 single point with band energies (68 atoms, 12 k-points, bands at 6 k-points, spin-polarised): 2.0 min on 16 vCPUs (AMD EPYC)."]}}